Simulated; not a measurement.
{"formula": "Cu2ZrAl", "space_group": "Fm-3m", "property": "vacancy", "of": {"defect": "Zr vacancy", "charge": 0}, "method": {"name": "r²SCAN supercell, relaxed in a fixed cell", "program": "dft", "known_error": "In 25 pure metals the vacancy's energy was 0.3 eV from the measured one on average and up to 1.1 eV off; no alloy or metallic compound was checked, and of magnetic compounds only two oxides, whose O vacancies were 0.3 and 0.9 eV too high."}, "notes": ["It is in a supercell of 64 atoms that repeats every 10.7 Å.", "In the compound the chemical potential of Zr is at most its element's, and wherever it is lower, the vacancy costs less by as much."], "values": {"formation_energy_with_its_atom_put_in_its_element_eV": 0.78, "the_same_with_no_atom_moved_eV": 2.51, "element_as": "ω-Zr (space group P6/mmm, lower in r²SCAN than its usual form)", "change_of_net_moment_muB": 0.0}, "structure": {"cell": {"a": 6.203}, "sites": [["Cu", "8c", 0.25, 0.25, 0.25], ["Zr", "4a", 0, 0, 0], ["Al", "4b", 0.5, 0.5, 0.5]], "relaxed_in": "r²SCAN", "starting_structure": "a calculated one from the Materials Project"}, "ground_state": {"method": "r²SCAN", "program": "dft", "energy_above_hull_meV_per_atom": 8, "magnetic_order": "none"}, "notes_on_the_results": {"notes": ["Relaxing moves the nearest atoms: 8 Cu by 0.12 to 1.00 Å inwards; 6 Al by 0.07 Å outwards. The distances that shorten by 0.4 Å or more, to under 3.6 Å, are 12 Cu–Cu from 3.10 to 2.56 Å and 6 Cu–Cu from 4.39 to 2.76 Å.", "One Al lies 6.9 Å away, about as far as the supercell reaches, yet its bond to one Zr, which is 4.4 Å from the defect, goes from 3.10 to 3.23 Å. So the distortion may be that of the defect and its copies together, and a lone one's may differ. A learned potential (PET-OMat) gave DFT its first guess. It also pushed the atoms around this vacancy to look for other minima, and the lowest that it reached in that way led DFT to the form that counts. Such a search can miss a still lower one. Also relaxed: the same site from its first guess, 0.59 eV higher (its largest move is Cu's 0.45 Å and its shortest new contact is Cu–Cu at 2.59 Å). That comparison is only on the relaxation's coarser k-points."]}, "run_times": {"this_property": ["The learned potential PET-OMat, relaxations of a supercell with a vacancy (63 atoms, 1 defect position): 39 s on 16 vCPUs (AMD EPYC).", "r²SCAN relaxation in a fixed cell, 4 runs (3×3×3 k-mesh): from 16 s (63 atoms, 4 steps) to 24 s (64 atoms, 4 steps) on 16 vCPUs (AMD EPYC), summing to 83 s.", "r²SCAN single point, 8 runs (63 atoms): from 14 s (3×3×3 k-mesh) to 55 s (6×6×6 k-mesh) on 16 vCPUs (AMD EPYC), summing to 3.7 min.", "r²SCAN single point, 2 runs (4 atoms): 9 s (432 k-points) and 12 s (3,456 k-points) on 4 vCPUs (Intel Xeon).", "Together these used 93 vCPU-minutes.", "Its runs, timed or not, include those on the perfect crystal, but not any shared ones behind its element's energy."]}}